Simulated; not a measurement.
{"molecule": "WCl5(OSiMe3)", "what": "How pentachloro(trimethylsiloxo)tungsten ionises, takes up an electron and breaks into ions, in the gas", "formula": "C3H9Cl5OSiW", "ligands": {"OSiMe3": "trimethylsiloxo"}, "about": "Each species is calculated as one molecule in vacuum, in its lowest form found. Molecules are chosen to fill series, and some have never been made.", "series": ["The ions of WCl5X, in the gas", "Ions by the loss of Cl from WCl5X, in the gas", "Ions by the loss of X from WCl5X, in the gas"], "method": {"program": "PySCF 2.15.1, with density fitting. Our own code converges most of its orbitals, by direct minimisation, moves the atoms, and does some of its sums in a faster order.", "structures": "Relaxed in ωB97X-D3(BJ) and def2-TZVP (def2-SVP on C and H past 12 atoms), with core potentials beyond Kr, and with diffuse s and p functions for an anion. Differences of its forces gave the harmonic vibrations. Hirshfeld's charges and spins rest on spherical, spin-restricted Hartree–Fock atoms in their ground configurations, with fractional fillings.", "search": "A neutral's shapes, conformers and spins were searched with the learned potential OrbMol-v2, and then with DFT. Each ion was relaxed in its likely spins, first in def2-SVP, from the neutral's structure, from forms that the potential proposed and, with up to 8 atoms, from stretched and bent ones. It's the lowest form that any start reached, even if its bonds changed. Other isomers weren't searched for, and may lie lower.", "energies": "Differences of single points on those structures, with all electrons and scalar relativity (X2C), in x2c-TZVPPall with diffuse s, p and d functions (on H, x2c-TZVPall with a diffuse s). Each electronic state is the lowest found in ωB97X-D3(BJ), and the other methods start from it. Open shells are unrestricted, and so is a singlet where that was found to lower it. The main method is ωB97M-V, whose VV10 term is added after convergence, and B2GP-PLYP is a double hybrid. Each species has the spin that is lowest in ωB97M-V, unless all three other functionals put another lower. PBE0, and r²SCAN more so, tend to spread a hole or an extra electron too widely, which makes such ions too stable. An anion counts only if it holds its electron, in ωB97M-V and at its own structure, since the energy of one that doesn't depends on the basis.", "shared_terms": "Every method's value includes the same spin–orbit shift, from two-component X2C with Boettger's screening, in a split-valence basis, with 30% exact and 70% non-collinear Slater exchange, whose spin part is scaled where a transition metal's spin would otherwise change. In tests that scaling itself lowered a state by up to 0.14 eV (2% of an ionisation energy), and which states had it isn't recorded. The shift can also miss much of a degenerate level's lowering, which matters most in small radicals of heavy metals. Adiabatic values and thresholds are for 0 K, with the same unscaled zero-point energies. Vertical ones have none. An affinity is positive where the anion lies below the neutral.", "neutrals_whose_search_was_refined_in_PBE0-D3(BJ)_in_dft": ["WCl5(OSiMe3)", "WCl5", "OSiMe3"]}, "checks_against_measurements": ["On 24 measured vertical ionisation energies of transition metals' compounds (d⁰ and d¹⁰ halides and oxides, metallocenes and two carbonyls), ωB97M-V is off by a mean of 0.22 eV (2.3%), which passes the limit of 5% that was set beforehand, as do its trends. It had no case like this one, so this counts as unchecked.", "On 23 measured adiabatic ionisation energies of transition metals' compounds (small oxides, carbonyls, Cp compounds and three monofluorides), ωB97M-V is off by a mean of 0.22 eV (2.9%), which passes the limit of 5% that was set beforehand, as do its trends. It had no case like this one, so this counts as unchecked.", "On 36 measured adiabatic electron affinities of transition metals' compounds (mostly oxides and carbonyls, with only two halides), ωB97M-V is off by a mean of 0.20 eV (9.8%), which passes the limit of 12% that was set beforehand, as do its trends. It had no case like this one, so this counts as unchecked.", "On 14 measured vertical detachment energies (two thirds of them of metal halides' closed-shell anions), ωB97M-V is off by a mean of 0.13 eV (2.7%), but that is too few to judge. It gave no value for 1 more. Its mean signed error is -2.0%, and its largest is 0.22 eV. Its differences between related molecules are 17% off, and 5 of the 5 that are clearly not zero have the right sign. The other methods' mean errors are PBE0-D3(BJ) 11.1% on 14, r²SCAN-D4 15.0% on 14, B2GP-PLYP-D3(BJ) 5.4% on 14, CCSD(T) 1.2% on 14.", "On 16 measured thresholds of dissociative ionisation (of halomethanes, three hydrides and three carbonyls), ωB97M-V is off by a mean of 0.25 eV (2.1%), which passes the limit of 3% that was set beforehand, as do its trends. It had no case like this one, so this counts as unchecked.", "Vertical affinities and the other thresholds have no check of their own."], "check_of_the_search": "120 of these molecules, of up to 25 atoms, were drawn at random and calculated again from other starts, with twice the search. Of 63 main-group ones, 59 kept their ionisation energies and adiabatic affinity within 0.05 eV (about 0.5% of an ionisation energy), and in 1 a value changed by over 0.2 eV or only one search found the ion. Of 57 with a transition metal, 54 kept their ionisation energies and adiabatic affinity within 0.05 eV (about 0.5% of an ionisation energy), and in none a value changed by over 0.2 eV or only one search found the ion.", "check_in_a_second_code": "Psi4 1.11 repeated ωB97M-V's single points for 56 small molecules drawn at random, from its own first guess and with no search for the electronic state. Of 99 adiabatic ionisation energies and affinities, 88 agree within 0.02 eV (about 0.2% of an ionisation energy, or 1% of an affinity), and 9 differ by over 0.1 eV. In 8 of those Psi4's total energies are the higher, as they would be if it stopped in a higher state. The median difference is 0.3 meV. ", "doubts": ["Some of these results are doubtful; see the notes after them."], "ionisation": {"vertical_ionisation_energy": {"eV": {"ωB97M-V": 10.53, "PBE0-D3(BJ)": 10.1, "r²SCAN-D4": 9.69, "B2GP-PLYP-D3(BJ)": 10.35}, "agreement": "They agree on its sign, and span 0.84 eV (8% of ωB97M-V's).", "of_which_eV": {"spin–orbit": -0.02}}, "adiabatic_ionisation_energy": {"eV": {"ωB97M-V": 9.43, "PBE0-D3(BJ)": 9.31, "r²SCAN-D4": 9.32, "B2GP-PLYP-D3(BJ)": 9.42}, "agreement": "They agree on its sign, and span 0.12 eV (1% of ωB97M-V's).", "of_which_eV": {"zero-point": 0.0, "spin–orbit": -0.02}}, "the_ion's_relaxation_from_the_neutral's_structure_in_ωB97M-V_eV": -1.1, "the_orbital_that_is_emptied_in_ωB97M-V": {"percent_on": {"Cl 3p": 99}, "rms_radius_Å": 2.1, "without_that_electron_it_is_a": "doublet"}}, "attachment": {"vertical_electron_affinity": {"eV": {"ωB97M-V": 3.75, "PBE0-D3(BJ)": 3.38, "r²SCAN-D4": 3.11, "B2GP-PLYP-D3(BJ)": 3.27}, "agreement": "They agree on its sign, and span 0.64 eV (17% of ωB97M-V's).", "of_which_eV": {"spin–orbit": 0.06}}, "adiabatic_electron_affinity": {"eV": {"ωB97M-V": 4.03, "PBE0-D3(BJ)": 3.64, "r²SCAN-D4": 3.42, "B2GP-PLYP-D3(BJ)": 3.56}, "agreement": "They agree on its sign, and span 0.61 eV (15% of ωB97M-V's).", "of_which_eV": {"zero-point": 0.02, "spin–orbit": 0.05}}, "anion's_vertical_detachment_energy": {"eV": {"ωB97M-V": 4.27, "PBE0-D3(BJ)": 3.86, "r²SCAN-D4": 3.56, "B2GP-PLYP-D3(BJ)": 3.72}, "agreement": "They agree on its sign, and span 0.71 eV (17% of ωB97M-V's).", "of_which_eV": {"spin–orbit": 0.06}}, "the_ion's_relaxation_from_the_neutral's_structure_in_ωB97M-V_eV": -0.27, "the_extra_electron's_orbital_in_the_relaxed_anion_in_ωB97M-V": {"percent_on": {"W 5d": 63, "Cl 3p": 33}, "rms_radius_Å": 1.8, "without_that_electron_it_is_a": "singlet"}}, "breaking": {"a_threshold_is": "The least energy that an electron has to bring, for two parts at rest in their lowest forms. An ion can appear later than that, since no barrier or rate of breaking is calculated, and attachment happens only at the molecule's resonances, which aren't calculated either. A negative threshold means that the step gives out energy. To break a bond into neutrals or an ion pair, an electron usually has to excite the molecule first, which can take several eV more than the energy given. Only the breaks that are listed were calculated, and another, such as one within a ligand or the loss of H2 or HX, may need less.", "breaks": [{"parts": [{"species": "WCl4(OSiMe3)", "name": "tetrachloro(trimethylsiloxo)tungsten", "spins": {"WCl4(OSiMe3)": "doublet", "WCl4(OSiMe3)⁺": "singlet", "WCl4(OSiMe3)⁻": "triplet"}, "in_ωB97M-V_eV": {"adiabatic ionisation energy": 8.02, "adiabatic electron affinity": 2.87}}, {"species": "Cl", "name": "chlorine atom", "spins": {"Cl": "doublet", "Cl⁺": "triplet", "Cl⁻": "singlet"}, "in_ωB97M-V_eV": {"adiabatic ionisation energy": 12.99, "adiabatic electron affinity": 3.59}}], "thresholds": [{"bond dissociation energy at 0 K": "WCl5(OSiMe3) → WCl4(OSiMe3) + Cl", "eV": {"ωB97M-V": 1.97, "PBE0-D3(BJ)": 2.27, "r²SCAN-D4": 2.58, "B2GP-PLYP-D3(BJ)": 2.41}, "agreement": "They agree on its sign, and span 0.61 eV (31% of ωB97M-V's).", "of_which_eV": {"zero-point": -0.04, "spin–orbit": -0.08}}, {"dissociative ionisation": "e⁻ + WCl5(OSiMe3) → WCl4(OSiMe3)⁺ + Cl + 2 e⁻", "eV": {"ωB97M-V": 9.99, "PBE0-D3(BJ)": 10.0, "r²SCAN-D4": 10.09, "B2GP-PLYP-D3(BJ)": 10.04}, "agreement": "They agree on its sign, and span 0.10 eV (1% of ωB97M-V's).", "of_which_eV": {"zero-point": -0.04, "spin–orbit": -0.06}, "dissociation_energy_of_WCl5(OSiMe3)⁺_into_these_in_ωB97M-V_eV": 0.56}, {"dissociative ionisation": "e⁻ + WCl5(OSiMe3) → WCl4(OSiMe3) + Cl⁺ + 2 e⁻", "eV": {"ωB97M-V": 14.96, "PBE0-D3(BJ)": 15.25, "r²SCAN-D4": 15.6, "B2GP-PLYP-D3(BJ)": 15.3}, "agreement": "They agree on its sign, and span 0.64 eV (4% of ωB97M-V's).", "of_which_eV": {"zero-point": -0.04, "spin–orbit": -0.06}, "dissociation_energy_of_WCl5(OSiMe3)⁺_into_these_in_ωB97M-V_eV": 5.53}, {"dissociative attachment": "e⁻ + WCl5(OSiMe3) → WCl4(OSiMe3)⁻ + Cl", "eV": {"ωB97M-V": -0.9, "PBE0-D3(BJ)": -0.35, "r²SCAN-D4": 0.08, "B2GP-PLYP-D3(BJ)": -0.18}, "agreement": "They disagree on its sign, and span 0.98 eV (109% of ωB97M-V's).", "of_which_eV": {"zero-point": -0.07, "spin–orbit": -0.09}, "dissociation_energy_of_WCl5(OSiMe3)⁻_into_these_in_ωB97M-V_eV": 3.13}, {"dissociative attachment": "e⁻ + WCl5(OSiMe3) → WCl4(OSiMe3) + Cl⁻", "eV": {"ωB97M-V": -1.62, "PBE0-D3(BJ)": -1.25, "r²SCAN-D4": -0.99, "B2GP-PLYP-D3(BJ)": -1.1}, "agreement": "They agree on its sign, and span 0.63 eV (39% of ωB97M-V's).", "of_which_eV": {"zero-point": -0.04, "spin–orbit": -0.04}, "dissociation_energy_of_WCl5(OSiMe3)⁻_into_these_in_ωB97M-V_eV": 2.42}, {"ion pair": "e⁻ + WCl5(OSiMe3) → WCl4(OSiMe3)⁺ + Cl⁻ + e⁻", "eV": {"ωB97M-V": 6.4, "PBE0-D3(BJ)": 6.48, "r²SCAN-D4": 6.51, "B2GP-PLYP-D3(BJ)": 6.54}, "agreement": "They agree on its sign, and span 0.14 eV (2% of ωB97M-V's).", "of_which_eV": {"zero-point": -0.04, "spin–orbit": -0.02}}]}, {"parts": [{"species": "WCl5", "name": "tungsten pentachloride", "spins": {"WCl5": "doublet", "WCl5⁺": "singlet", "WCl5⁻": "triplet"}, "in_ωB97M-V_eV": {"adiabatic ionisation energy": 8.82, "adiabatic electron affinity": 3.58}}, {"species": "OSiMe3", "name": "trimethylsiloxyl radical", "spins": {"OSiMe3": "doublet", "OSiMe3⁺": "singlet", "OSiMe3⁻": "singlet"}, "in_ωB97M-V_eV": {"adiabatic ionisation energy, to OSiMe3⁺ (rearranged)": 5.95, "adiabatic electron affinity": 2.89}, "notes": ["OSiMe3⁺ has 1 stretched or broken Si–C bond (2.78 Å) and 1 new C–O contact at a bonding distance (1.45 Å).", "In the search's def2-SVP, the lowest form with the neutral's bonds is a triplet 3.8 eV higher, which may not be a minimum."]}], "thresholds": [{"bond dissociation energy at 0 K": "WCl5(OSiMe3) → WCl5 + OSiMe3", "eV": {"ωB97M-V": 3.36, "PBE0-D3(BJ)": 3.5, "r²SCAN-D4": 3.68, "B2GP-PLYP-D3(BJ)": 3.91}, "agreement": "They agree on its sign, and span 0.55 eV (16% of ωB97M-V's).", "of_which_eV": {"zero-point": -0.09, "spin–orbit": -0.09}}, {"dissociative ionisation": "e⁻ + WCl5(OSiMe3) → WCl5⁺ + OSiMe3 + 2 e⁻", "eV": {"ωB97M-V": 12.18, "PBE0-D3(BJ)": 12.05, "r²SCAN-D4": 12.01, "B2GP-PLYP-D3(BJ)": 12.32}, "agreement": "They agree on its sign, and span 0.31 eV (3% of ωB97M-V's).", "of_which_eV": {"zero-point": -0.07, "spin–orbit": 0.02}, "dissociation_energy_of_WCl5(OSiMe3)⁺_into_these_in_ωB97M-V_eV": 2.75}, {"dissociative ionisation": "e⁻ + WCl5(OSiMe3) → WCl5 + OSiMe3⁺ (rearranged) + 2 e⁻", "eV": {"ωB97M-V": 9.31, "PBE0-D3(BJ)": 9.54, "r²SCAN-D4": 9.82, "B2GP-PLYP-D3(BJ)": 9.81}, "agreement": "They agree on its sign, and span 0.51 eV (5% of ωB97M-V's).", "of_which_eV": {"zero-point": 0.01, "spin–orbit": -0.09}, "dissociation_energy_of_WCl5(OSiMe3)⁺_into_these_in_ωB97M-V_eV": -0.12}, {"dissociative attachment": "e⁻ + WCl5(OSiMe3) → WCl5⁻ + OSiMe3", "eV": {"ωB97M-V": -0.22, "PBE0-D3(BJ)": 0.21, "r²SCAN-D4": 0.56, "B2GP-PLYP-D3(BJ)": 0.65}, "agreement": "They disagree on its sign, and span 0.87 eV (395% of ωB97M-V's).", "of_which_eV": {"zero-point": -0.11, "spin–orbit": -0.02}, "dissociation_energy_of_WCl5(OSiMe3)⁻_into_these_in_ωB97M-V_eV": 3.82}, {"dissociative attachment": "e⁻ + WCl5(OSiMe3) → WCl5 + OSiMe3⁻", "eV": {"ωB97M-V": 0.47, "PBE0-D3(BJ)": 0.77, "r²SCAN-D4": 0.91, "B2GP-PLYP-D3(BJ)": 0.95}, "agreement": "They agree on its sign, and span 0.48 eV (102% of ωB97M-V's).", "of_which_eV": {"zero-point": -0.11, "spin–orbit": -0.09}, "dissociation_energy_of_WCl5(OSiMe3)⁻_into_these_in_ωB97M-V_eV": 4.5}, {"ion pair": "e⁻ + WCl5(OSiMe3) → WCl5⁻ + OSiMe3⁺ (rearranged) + e⁻", "eV": {"ωB97M-V": 5.73, "PBE0-D3(BJ)": 6.24, "r²SCAN-D4": 6.7, "B2GP-PLYP-D3(BJ)": 6.54}, "agreement": "They agree on its sign, and span 0.97 eV (17% of ωB97M-V's).", "of_which_eV": {"zero-point": -0.01, "spin–orbit": -0.02}}]}], "notes": ["In ωB97M-V the lowest dissociative ionisation here is e⁻ + WCl5(OSiMe3) → WCl5 + OSiMe3⁺ (rearranged) + 2 e⁻, at 9.31 eV. It's the lowest in the other methods too.", "Of the thresholds given, the lowest whose ion keeps its own bonds is e⁻ + WCl5(OSiMe3) → WCl4(OSiMe3)⁺ + Cl + 2 e⁻, at 9.99 eV.", "In ωB97M-V the form found of WCl5(OSiMe3)⁺ lies 0.12 eV above WCl5 and OSiMe3⁺ (rearranged), so it's at best metastable, and a loose complex of those would be lower.", "In ωB97M-V the lowest dissociative attachment here is e⁻ + WCl5(OSiMe3) → WCl4(OSiMe3) + Cl⁻, at -1.62 eV. It's the lowest in the other methods too."]}, "structures": [{"species": "WCl5(OSiMe3)", "spin": "singlet", "in_ωB97X-D3(BJ)": {"parts": [{"part": "W", "count": 1, "Hirshfeld_charge_e": 0.64}, {"part": "Cl", "count": 3, "distances_Å": {"W–Cl": 2.298}, "Hirshfeld_charge_e": -0.13}, {"part": "Cl", "count": 1, "distances_Å": {"W–Cl": 2.32}, "Hirshfeld_charge_e": -0.14}, {"part": "Cl", "count": 1, "distances_Å": {"W–Cl": 2.282}, "Hirshfeld_charge_e": -0.12}, {"part": "OSiMe3", "count": 1, "distances_Å": {"W–O": 1.793}, "Hirshfeld_charge_e": 0.04}], "angles_degrees": {"Cl–W–Cl": [87, 89, 90, 91, 178], "Cl–W–O": [88, 91, 94, 175]}, "zero_point_energy_eV": 3.355, "atoms_Å": "W 0.000 0.000 0.000; Cl 0.866 0.361 -2.098; Cl -2.114 0.261 -0.873; Cl -0.941 -0.345 2.068; Cl -0.220 -2.259 -0.478; Cl 0.130 2.237 0.434; C 4.206 -0.106 1.812; Si 2.993 -1.300 1.077; C 3.571 -2.045 -0.518; C 2.348 -2.534 2.299; O 1.635 -0.346 0.652; H 3.783 0.389 2.700; H 5.123 -0.634 2.119; H 4.487 0.670 1.083; H 3.837 -1.260 -1.243; H 2.785 -2.673 -0.963; H 4.462 -2.672 -0.347; H 1.568 -3.164 1.844; H 3.163 -3.188 2.649; H 1.913 -2.026 3.174"}}, {"species": "WCl5(OSiMe3)⁺", "spin": "doublet", "⟨S²⟩_in_ωB97M-V": 0.76, "starts_relaxed": {"by the learned potential": 24, "by DFT": 3}, "in_ωB97X-D3(BJ)": {"parts": [{"part": "W", "count": 1, "Hirshfeld_charge_e": 0.66, "Hirshfeld_spin": 0.01}, {"part": "Cl", "count": 2, "distances_Å": {"W–Cl": 2.253}, "Hirshfeld_charge_e": -0.03, "Hirshfeld_spin": 0.0}, {"part": "Cl", "count": 1, "distances_Å": {"W–Cl": 2.478}, "Hirshfeld_charge_e": 0.06, "Hirshfeld_spin": 0.55}, {"part": "Cl", "count": 1, "distances_Å": {"W–Cl": 2.429}, "Hirshfeld_charge_e": 0.04, "Hirshfeld_spin": 0.44}, {"part": "Cl", "count": 1, "distances_Å": {"W–Cl": 2.208}, "Hirshfeld_charge_e": 0.04, "Hirshfeld_spin": 0.0}, {"part": "OSiMe3", "count": 1, "distances_Å": {"W–O": 1.742}, "Hirshfeld_charge_e": 0.26, "Hirshfeld_spin": 0.0}], "angles_degrees": {"Cl–W–Cl": [63, 84, 85, 93, 95, 158, 168], "Cl–W–O": [94, 95, 107, 158]}, "zero_point_energy_eV": 3.356, "atoms_Å": "W 0.000 0.000 0.000; Cl 0.677 0.219 -2.138; Cl -2.246 -0.317 -0.998; Cl -1.043 -0.471 1.942; Cl -0.622 -2.258 -0.643; Cl -0.216 2.180 0.278; C 4.171 -0.271 1.761; Si 2.982 -1.471 1.030; C 3.446 -2.170 -0.612; C 2.209 -2.658 2.212; O 1.580 -0.426 0.596; H 3.756 0.218 2.656; H 5.084 -0.808 2.068; H 4.466 0.502 1.036; H 3.736 -1.379 -1.321; H 2.627 -2.759 -1.052; H 4.311 -2.842 -0.489; H 1.407 -3.244 1.739; H 2.976 -3.367 2.565; H 1.799 -2.143 3.094"}}, {"species": "WCl5(OSiMe3)⁻", "spin": "doublet", "⟨S²⟩_in_ωB97M-V": 0.75, "starts_relaxed": {"by the learned potential": 24, "by DFT": 3}, "in_ωB97X-D3(BJ)": {"parts": [{"part": "W", "count": 1, "Hirshfeld_charge_e": 0.51, "Hirshfeld_spin": 0.77}, {"part": "Cl", "count": 1, "distances_Å": {"W–Cl": 2.342}, "Hirshfeld_charge_e": -0.27, "Hirshfeld_spin": 0.06}, {"part": "Cl", "count": 1, "distances_Å": {"W–Cl": 2.333}, "Hirshfeld_charge_e": -0.24, "Hirshfeld_spin": -0.01}, {"part": "Cl", "count": 1, "distances_Å": {"W–Cl": 2.391}, "Hirshfeld_charge_e": -0.26, "Hirshfeld_spin": 0.05}, {"part": "Cl", "count": 2, "distances_Å": {"W–Cl": 2.365}, "Hirshfeld_charge_e": -0.28, "Hirshfeld_spin": 0.06}, {"part": "OSiMe3", "count": 1, "distances_Å": {"W–O": 1.824}, "Hirshfeld_charge_e": -0.2, "Hirshfeld_spin": -0.01}], "angles_degrees": {"Cl–W–Cl": [87, 89, 90, 91, 178, 179], "Cl–W–O": [88, 90, 91, 94, 176]}, "zero_point_energy_eV": 3.332, "atoms_Å": "W 0.000 0.000 0.000; Cl -0.245 0.542 -2.265; Cl -1.698 1.491 0.579; Cl 0.189 -0.499 2.331; Cl -1.613 -1.715 -0.231; Cl 1.582 1.739 0.251; C 3.618 -1.423 1.384; Si 2.443 -2.311 0.249; C 3.337 -2.962 -1.257; C 1.502 -3.673 1.096; O 1.339 -1.198 -0.315; H 3.068 -1.006 2.241; H 4.401 -2.107 1.754; H 4.101 -0.585 0.856; H 3.848 -2.144 -1.789; H 2.626 -3.431 -1.955; H 4.091 -3.715 -0.973; H 0.771 -4.117 0.402; H 2.184 -4.465 1.449; H 0.945 -3.267 1.953"}}], "notes_on_the_results": {"doubts": ["ωB97M-V lies 0.55 eV outside the other functionals' range for e⁻ + WCl5(OSiMe3) → WCl4(OSiMe3)⁻ + Cl (and over 0.3 eV for the vertical electron affinity, the adiabatic electron affinity, the anion's vertical detachment energy and 5 more thresholds), so the main value is unsure. In smaller compounds of transition metals where it did so, CCSD(T) usually lay towards the others."]}, "run_times": ["ωB97X-D3(BJ) relaxations of a neutral species, with its vibrations, and its single points in four functionals and with spin–orbit coupling, and its ions at that structure, its Hartree–Fock orbitals and its dipole in small fields, in PySCF, 2 runs (19 to 20 atoms): 3,782 to 3,803 s each on 16 vCPUs (AMD EPYC).", "search over the ions' shapes, conformers and spins, with the learned potential OrbMol-v2, 4 runs (6 to 20 atoms): 30 to 171 s each on 4 vCPUs (AMD EPYC).", "ωB97X-D3(BJ) relaxations of a cation, with its vibrations, and its single points in four functionals and with spin–orbit coupling, in PySCF, 2 runs (19 to 20 atoms): 1,744 to 3,020 s each on 16 vCPUs (AMD EPYC).", "ωB97X-D3(BJ) relaxations of an anion, with its vibrations, and its single points in four functionals and with spin–orbit coupling, in PySCF, 2 runs (19 to 20 atoms): 3,554 to 6,081 s each on 16 vCPUs (AMD EPYC, Intel Xeon).", "search over shapes, conformers and spins, with the learned potential OrbMol-v2 (19 atoms): 68 s on 4 vCPUs (AMD EPYC).", "ωB97X-D3(BJ) relaxations of a neutral species, with its vibrations, and its single points in four functionals and with spin–orbit coupling, and its ions at that structure, its Hartree–Fock orbitals and its dipole in small fields, in PySCF, 2 runs (1 to 14 atoms): 20 to 1,105 s each on 4 vCPUs (AMD EPYC).", "ωB97X-D3(BJ) relaxations of a cation, with its vibrations, and its single points in four functionals and with spin–orbit coupling, in PySCF, 2 runs (1 to 14 atoms): 14 to 470 s each on 4 vCPUs (AMD EPYC).", "ωB97X-D3(BJ) relaxations of an anion, with its vibrations, and its single points in four functionals and with spin–orbit coupling, in PySCF, 2 runs (1 to 14 atoms): 13 to 505 s each on 4 vCPUs (AMD EPYC).", "ωB97X-D3(BJ) relaxations of a neutral species, with its vibrations, and its single points in four functionals and with spin–orbit coupling, and its ions at that structure, its Hartree–Fock orbitals and its dipole in small fields, in PySCF (6 atoms): 1,777 s on 8 vCPUs (AMD EPYC).", "ωB97X-D3(BJ) relaxations of a cation, with its vibrations, and its single points in four functionals and with spin–orbit coupling, in PySCF (6 atoms): 1,019 s on 8 vCPUs (AMD EPYC).", "ωB97X-D3(BJ) relaxations of an anion, with its vibrations, and its single points in four functionals and with spin–orbit coupling, in PySCF (6 atoms): 2,728 s on 8 vCPUs (AMD EPYC)."]}